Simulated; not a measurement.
{"material": "amorphous SiO₂/largely crystalline HfO₂ with an oxide layer of 75% Zr and 25% B", "family": "dipole layers between amorphous silica and largely crystalline hafnia", "design": {"dopant": "B", "codopant": "Zr", "share": 75}, "added_cations_1e14_per_cm2": {"B": 1.81, "Zr": 5.44}, "method": "Learned potentials made this structure. NEP89 quenched the two films, and PET-MAD relaxed them, and then, with every mass set to 25 u, melted the middle of the stack at 5000 K, held it at 3200 K for 4.5 ps, cooled it to 1400 K in 9 ps and then to 100 K, and relaxed it. r²SCAN at 500 eV (PAW, Γ point, dipole correction) then relaxed it for up to 12 steps, towards 0.12 eV/Å. Atoms tagged 0 stayed where the potentials put them, and those tagged 2 moved as one body. The undoped stacks' and crystalline oxides' values were calculated beforehand in the DFT code, with the same PAW files. A threshold shift is the vacuum step of a blank, which is the same stack with a layer of HfO₂, less this stack's.", "check_against_measurements": "This method missed its check: for six elements, differences between mean shifts were 0.32 V off, where 0.25 was allowed and predicting no change gives 0.44. That supports a large change's direction, and not its size. The other quantities are unchecked. No measured shift was compared for B. No measured shift was compared for Zr.", "limits": "There is no silicon channel, gate metal or fixed charge, and the layer was put at the interface by hand. The potentials have no explicit long-range electrostatics. PET-MAD's energies favour large dipoles more than r²SCAN's do, so it probably exaggerates differences between layers. The slab's free faces can set its gap. The melt's height is fixed by an assumed volume for each oxide, which the added thickness mostly repeats.", "note": "This is one small glass. Its step scatters from glass to glass by 0.6 to 1.2 V, depending on the layer, so only the mean of many is a prediction. A state's shares are as the DFT code divides it among the atoms, and another division would give other shares.", "zero_of_the_shifts": "The blank only adds HfO₂ to HfO₂, which should shift nothing, yet its vacuum step lies 0.26 ± 0.05 V from that of the stack with no layer, for an unknown cause. So the zero of these shifts is unsure by about that much, and those from the blank were mostly more negative than the measured ones. This layer's mean shift is negative from the blank and positive from the stack with no layer, so the calculation doesn't show which way it moves a threshold.", "threshold_shift_of_all_cells_V": {"mean": -0.106, "standard_error": 0.074, "cells": 128, "mean_from_the_stack_with_no_layer": 0.158}, "r2SCAN": {"vacuum_step_hafnia_less_silica_eV": -1.778, "slab_gap_eV": 4.138, "highest_filled_state_shares": {"O": 0.95, "Si": 0.03, "Hf": 0.0, "Zr": 0.02, "B": 0.0}, "lowest_empty_state_shares": {"O": 0.41, "Si": 0.0, "Hf": 0.57, "Zr": 0.02, "B": 0.0}, "threshold_shift_V": -0.149, "largest_force_left_eV_per_angstrom": 0.052, "dopants": {"B": {"effective_coordination_number": 2.98, "oxygen_bond_angstrom": 1.377, "share_of_its_oxygens_on_Si": 0.0, "share_of_its_oxygens_on_Hf": 0.83}, "Zr": {"effective_coordination_number": 4.9, "oxygen_bond_angstrom": 2.061, "share_of_its_oxygens_on_Si": 0.36, "share_of_its_oxygens_on_Hf": 0.52}}, "Si_O_Si_bridges": 43, "oxygens_on_one_Si": 10, "O_O_bonds": 0}, "structure_from_the_learned_potentials": {"cell_angstrom": [10.5, 10.5, 29.0], "elements": "O O O O Si O O Si Si Si O O Si O O O O Si Si O O O O O Si Si O Si O O O O O Si Si Si O Si Si Si Si O O O O O O Si O O O O O O O O O O Si Si Si O O Si O O Si O O O Si O O O O O Hf O O Hf O O O O Hf O O O O O O O Hf O Hf O Hf O O Hf O O Hf Hf Hf Hf O Hf Hf O O Hf O O Hf O O O O O O Hf Hf O Hf O O O O O Hf Hf Hf O O Hf O Hf O O Hf O O O O Zr Zr O O O Zr O O B O O O O Zr O O O O O Zr Zr B", "tags": "10110100000110001001000101100101011111111000110110010101111011101001000121111222212212211111221112221112111221121212212121112112121222221221122211111111111111111111111", "positions_angstrom": [[2.11, 6.319, 10.449], [8.428, 9.501, 7.508], [1.215, 2.64, 9.721], [0.018, 6.398, 12.999], [6.46, 1.243, 6.031], [6.674, 9.195, 12.158], [7.334, 5.438, 5.748], [0.918, 10.482, 6.546], [5.293, 10.36, 8.276], [8.407, 6.592, 6.207], [3.147, 2.494, 6.114], [6.205, 4.433, 12.15], [6.804, 9.798, 10.673], [2.041, 4.934, 6.085], [6.105, 4.55, 7.998], [6.341, 0.931, 7.624], [5.425, 10.296, 9.903], [0.314, 2.493, 8.358], [7.405, 8.448, 8.203], [2.239, 9.534, 10.141], [0.814, 1.424, 7.268], [8.409, 8.034, 5.376], [5.873, 8.886, 7.815], [4.549, 5.394, 10.107], [0.693, 5.272, 6.952], [2.811, 8.971, 11.572], [5.953, 1.778, 12.408], [3.574, 0.929, 6.16], [9.287, 2.164, 8.751], [5.436, 2.944, 9.989], [3.861, 0.274, 7.635], [1.525, 8.398, 12.367], [2.281, 0.068, 5.648], [0.813, 9.394, 9.365], [0.534, 7.857, 13.506], [10.197, 5.2, 11.984], [8.787, 4.58, 12.35], [0.742, 6.515, 9.685], [9.196, 1.191, 10.093], [7.42, 4.627, 13.204], [2.574, 0.842, 13.322], [7.872, 6.982, 7.699], [10.147, 10.115, 5.597], [5.003, 0.852, 5.362], [3.373, 10.152, 12.536], [0.132, 7.996, 9.775], [0.218, 3.897, 7.617], [5.391, 3.08, 11.634], [1.826, 1.702, 12.154], [9.927, 5.966, 6.181], [1.153, 6.205, 8.18], [3.958, 7.838, 11.292], [7.592, 0.254, 5.371], [1.311, 0.392, 14.228], [3.555, 4.084, 8.125], [7.79, 0.589, 10.522], [3.229, 5.698, 12.596], [3.854, 3.273, 12.001], [0.82, 2.58, 11.302], [6.264, 4.364, 6.366], [3.569, 6.238, 11.108], [10.305, 0.042, 9.845], [10.149, 5.564, 10.406], [4.898, 4.13, 9.039], [9.789, 2.037, 11.369], [6.743, 2.852, 5.917], [3.355, 4.049, 6.5], [0.878, 4.028, 12.117], [0.94, 9.397, 7.75], [4.732, 4.597, 5.811], [8.635, 9.6, 5.899], [7.484, 8.591, 9.803], [4.557, 9.424, 21.823], [5.974, 8.942, 17.464], [0.672, 2.11, 18.426], [3.082, 4.138, 20.087], [8.134, 6.048, 16.138], [7.326, 0.678, 23.583], [2.028, 9.422, 21.617], [0.786, 2.424, 23.205], [7.326, 7.68, 23.594], [9.414, 4.409, 16.18], [7.325, 4.173, 23.589], [4.882, 4.178, 23.631], [4.939, 4.109, 17.06], [4.882, 7.672, 23.634], [4.561, 2.426, 21.818], [8.613, 7.741, 20.039], [8.528, 0.589, 19.963], [8.447, 4.598, 19.95], [0.702, 4.82, 18.56], [4.6, 5.672, 18.674], [6.031, 2.425, 23.212], [9.804, 9.424, 21.826], [6.535, 5.636, 19.626], [4.888, 7.051, 14.111], [6.988, 2.056, 19.561], [4.884, 0.677, 23.634], [7.277, 5.933, 21.634], [6.029, 9.424, 23.215], [5.587, 9.89, 14.637], [3.081, 3.231, 17.59], [9.712, 0.615, 18.076], [0.78, 5.925, 23.208], [2.391, 2.428, 19.333], [2.081, 9.353, 19.55], [8.139, 9.593, 17.708], [3.443, 7.674, 22.103], [6.025, 5.925, 23.215], [8.128, 2.047, 17.936], [2.83, 9.025, 17.693], [8.69, 7.676, 22.116], [1.589, 3.841, 15.098], [7.275, 9.426, 21.63], [0.689, 3.54, 16.772], [4.56, 5.926, 21.815], [10.138, 4.178, 23.636], [7.467, 6.037, 14.103], [2.079, 7.678, 23.581], [5.936, 0.449, 19.521], [9.806, 5.928, 21.822], [2.35, 5.863, 19.278], [7.08, 9.294, 19.516], [3.078, 0.644, 19.901], [3.446, 4.176, 22.1], [5.149, 6.456, 16.387], [0.349, 10.037, 19.209], [2.032, 2.427, 21.617], [9.874, 6.851, 17.067], [2.079, 4.172, 23.574], [4.453, 7.633, 17.978], [3.448, 0.675, 22.1], [8.694, 4.177, 22.115], [10.139, 0.676, 23.634], [9.808, 2.428, 21.822], [0.784, 9.422, 23.207], [0.853, 7.39, 19.217], [8.696, 0.676, 22.112], [2.079, 0.672, 23.571], [3.309, 7.663, 19.927], [9.598, 6.234, 19.055], [2.03, 5.931, 21.621], [10.137, 7.673, 23.639], [7.281, 2.43, 21.628], [3.644, 1.763, 14.145], [2.931, 4.041, 13.583], [9.947, 0.109, 14.845], [7.388, 3.329, 14.152], [1.305, 7.652, 14.925], [6.898, 4.521, 16.509], [5.8, 1.327, 14.352], [10.49, 9.779, 16.562], [10.038, 1.883, 16.178], [4.753, 6.148, 15.106], [5.937, 3.678, 18.961], [9.79, 8.883, 13.773], [7.681, 6.284, 18.121], [2.606, 6.543, 17.377], [1.121, 7.917, 16.851], [5.891, 7.639, 19.617], [7.543, 8.176, 15.78], [7.969, 0.894, 14.933], [5.74, 2.359, 16.145], [4.313, 4.814, 15.012], [8.005, 2.771, 16.011], [6.398, 8.304, 13.919], [7.218, 8.932, 16.901]]}, "structure_after_r2SCAN": {"cell_angstrom": [10.5, 10.5, 29.0], "elements": "O O O O Si O O Si Si Si O O Si O O O O Si Si O O O O O Si Si O Si O O O O O Si Si Si O Si Si Si Si O O O O O O Si O O O O O O O O O O Si Si Si O O Si O O Si O O O Si O O O O O Hf O O Hf O O O O Hf O O O O O O O Hf O Hf O Hf O O Hf O O Hf Hf Hf Hf O Hf Hf O O Hf O O Hf O O O O O O Hf Hf O Hf O O O O O Hf Hf Hf O O Hf O Hf O O Hf O O O O Zr Zr O O O Zr O O B O O O O Zr O O O O O Zr Zr B", "tags": "10110100000110001001000101100101011111111000110110010101111011101001000121111222212212211111221112221112111221121212212121112112121222221221122211111111111111111111111", "positions_angstrom": [[2.094, 6.238, 10.454], [8.428, 9.501, 7.508], [1.236, 2.593, 9.708], [-0.0, 6.282, 12.933], [6.46, 1.243, 6.031], [6.687, 9.194, 12.147], [7.334, 5.438, 5.748], [0.918, 10.482, 6.546], [5.293, 10.36, 8.276], [8.407, 6.592, 6.207], [3.147, 2.494, 6.114], [6.233, 4.268, 12.063], [6.797, 9.798, 10.661], [2.041, 4.934, 6.085], [6.105, 4.55, 7.998], [6.341, 0.931, 7.624], [5.411, 10.283, 9.902], [0.314, 2.493, 8.358], [7.405, 8.448, 8.203], [2.238, 9.48, 10.112], [0.814, 1.424, 7.268], [8.409, 8.034, 5.376], [5.873, 8.886, 7.815], [4.565, 5.36, 10.118], [0.693, 5.272, 6.952], [2.819, 8.895, 11.523], [5.907, 1.618, 12.305], [3.574, 0.929, 6.16], [9.287, 2.164, 8.751], [5.411, 2.874, 9.909], [3.861, 0.274, 7.635], [1.54, 8.297, 12.308], [2.281, 0.068, 5.648], [0.8, 9.349, 9.356], [0.548, 7.726, 13.424], [10.195, 5.081, 11.926], [8.817, 4.4, 12.304], [0.732, 6.469, 9.686], [9.198, 1.159, 10.068], [7.434, 4.426, 13.129], [2.598, 0.734, 13.285], [7.872, 6.982, 7.699], [10.147, 10.115, 5.597], [5.003, 0.852, 5.362], [3.399, 10.063, 12.485], [0.124, 7.951, 9.784], [0.218, 3.897, 7.617], [5.383, 2.943, 11.548], [1.849, 1.629, 12.144], [9.927, 5.966, 6.181], [1.153, 6.205, 8.18], [3.968, 7.767, 11.258], [7.592, 0.254, 5.371], [1.344, 0.238, 14.167], [3.555, 4.084, 8.125], [7.784, 0.586, 10.496], [3.228, 5.614, 12.584], [3.853, 3.175, 11.924], [0.846, 2.499, 11.282], [6.264, 4.364, 6.366], [3.557, 6.175, 11.104], [10.291, -0.004, 9.83], [10.137, 5.482, 10.36], [4.898, 4.13, 9.039], [9.819, 1.959, 11.36], [6.743, 2.852, 5.917], [3.355, 4.049, 6.5], [0.904, 3.949, 12.076], [0.94, 9.397, 7.75], [4.732, 4.597, 5.811], [8.635, 9.6, 5.899], [7.485, 8.587, 9.802], [4.601, 9.166, 21.705], [6.035, 8.72, 17.371], [0.708, 1.899, 18.321], [3.112, 3.883, 19.968], [8.153, 5.838, 16.038], [7.37, 0.419, 23.464], [2.072, 9.164, 21.498], [0.83, 2.166, 23.087], [7.37, 7.422, 23.476], [9.434, 4.208, 16.064], [7.369, 3.915, 23.471], [4.926, 3.92, 23.513], [4.982, 3.877, 16.945], [4.926, 7.414, 23.516], [4.605, 2.168, 21.7], [8.66, 7.496, 19.925], [8.577, 0.353, 19.852], [8.497, 4.355, 19.825], [0.741, 4.603, 18.429], [4.639, 5.436, 18.547], [6.075, 2.166, 23.093], [9.848, 9.165, 21.708], [6.578, 5.399, 19.514], [4.936, 6.902, 14.027], [7.031, 1.812, 19.448], [4.928, 0.418, 23.516], [7.321, 5.675, 21.515], [6.073, 9.166, 23.096], [5.585, 9.72, 14.622], [3.138, 2.986, 17.486], [9.768, 0.39, 17.979], [0.824, 5.666, 23.089], [2.444, 2.171, 19.209], [2.125, 9.103, 19.439], [8.193, 9.382, 17.605], [3.487, 7.416, 21.984], [6.069, 5.667, 23.096], [8.159, 1.805, 17.82], [2.886, 8.797, 17.59], [8.734, 7.418, 21.998], [1.617, 3.672, 15.024], [7.319, 9.168, 21.511], [0.694, 3.338, 16.673], [4.604, 5.668, 21.696], [10.182, 3.92, 23.518], [7.474, 5.816, 14.036], [2.123, 7.419, 23.462], [5.988, 0.206, 19.418], [9.85, 5.67, 21.703], [2.416, 5.615, 19.138], [7.13, 9.047, 19.403], [3.12, 0.39, 19.79], [3.49, 3.917, 21.981], [5.242, 6.283, 16.283], [0.398, 9.794, 19.094], [2.076, 2.169, 21.498], [9.905, 6.649, 16.952], [2.123, 3.913, 23.456], [4.5, 7.417, 17.864], [3.492, 0.416, 21.982], [8.738, 3.918, 21.996], [10.183, 0.418, 23.516], [9.852, 2.17, 21.704], [0.828, 9.164, 23.088], [0.907, 7.154, 19.089], [8.74, 0.418, 21.993], [2.123, 0.414, 23.452], [3.352, 7.409, 19.812], [9.646, 6.002, 18.927], [2.074, 5.673, 21.503], [10.181, 7.414, 23.52], [7.325, 2.172, 21.51], [3.675, 1.649, 14.096], [2.951, 3.922, 13.515], [9.969, -0.062, 14.751], [7.365, 3.112, 14.058], [1.322, 7.493, 14.831], [6.934, 4.301, 16.426], [5.816, 1.152, 14.254], [10.536, 9.585, 16.457], [10.063, 1.689, 16.074], [4.824, 5.981, 15.008], [5.98, 3.441, 18.866], [9.794, 8.736, 13.672], [7.72, 6.064, 18.02], [2.655, 6.321, 17.242], [1.152, 7.709, 16.758], [5.929, 7.4, 19.513], [7.593, 7.991, 15.672], [7.989, 0.702, 14.83], [5.77, 2.141, 16.063], [4.379, 4.65, 14.915], [8.037, 2.559, 15.915], [6.424, 8.185, 13.847], [7.274, 8.729, 16.798]]}, "run_times": ["melt and quench of 2 cells with the learned potential PET-MAD, 64 runs (167 atoms): 2,121 to 6,222 s each on 4 vCPUs (AMD EPYC, Intel Xeon).", "r²SCAN relaxation, 128 runs (167 atoms): 126 to 1,137 s each on 16 vCPUs (AMD EPYC, Intel Xeon).", "HSE06 single point, 4 runs (167 atoms): 639 to 1,405 s each on 16 vCPUs (AMD EPYC, Intel Xeon)."]}